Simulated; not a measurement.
{"material": "amorphous SiO₂/largely crystalline HfO₂ with an oxide layer of Rb", "family": "dipole layers between amorphous silica and largely crystalline hafnia", "design": {"dopant": "Rb", "codopant": null, "share": 50}, "added_cations_1e14_per_cm2": {"Rb": 7.26}, "method": "Learned potentials made this structure. NEP89 quenched the two films, and PET-MAD relaxed them, and then, with every mass set to 25 u, melted the middle of the stack at 5000 K, held it at 3200 K for 4.5 ps, cooled it to 1400 K in 9 ps and then to 100 K, and relaxed it. r²SCAN at 500 eV (PAW, Γ point, dipole correction) then relaxed it for up to 12 steps, towards 0.12 eV/Å. Atoms tagged 0 stayed where the potentials put them, and those tagged 2 moved as one body. The undoped stacks' and crystalline oxides' values were calculated beforehand in the DFT code, with the same PAW files. A threshold shift is the vacuum step of a blank, which is the same stack with a layer of HfO₂, less this stack's.", "check_against_measurements": "This method missed its check: for six elements, differences between mean shifts were 0.32 V off, where 0.25 was allowed and predicting no change gives 0.44. That supports a large change's direction, and not its size. The other quantities are unchecked. No measured shift was compared for Rb.", "limits": "There is no silicon channel, gate metal or fixed charge, and the layer was put at the interface by hand. The potentials have no explicit long-range electrostatics. PET-MAD's energies favour large dipoles more than r²SCAN's do, so it probably exaggerates differences between layers. The slab's free faces can set its gap. The melt's height is fixed by an assumed volume for each oxide, which the added thickness mostly repeats.", "note": "This is one small glass. Its step scatters from glass to glass by 0.6 to 1.2 V, depending on the layer, so only the mean of many is a prediction. A state's shares are as the DFT code divides it among the atoms, and another division would give other shares.", "zero_of_the_shifts": "The blank only adds HfO₂ to HfO₂, which should shift nothing, yet its vacuum step lies 0.26 ± 0.05 V from that of the stack with no layer, for an unknown cause. So the zero of these shifts is unsure by about that much, and those from the blank were mostly more negative than the measured ones.", "threshold_shift_of_all_cells_V": {"mean": -2.166, "standard_error": 0.126, "cells": 112, "mean_from_the_stack_with_no_layer": -1.906}, "r2SCAN": {"vacuum_step_hafnia_less_silica_eV": -0.557, "slab_gap_eV": 3.392, "highest_filled_state_shares": {"Si": 0.03, "O": 0.93, "Hf": 0.0, "Rb": 0.04}, "lowest_empty_state_shares": {"Si": 0.0, "O": 0.39, "Hf": 0.61, "Rb": 0.0}, "threshold_shift_V": -0.923, "largest_force_left_eV_per_angstrom": 0.1, "dopants": {"Rb": {"effective_coordination_number": 5.33, "oxygen_bond_angstrom": 2.856, "share_of_its_oxygens_on_Si": 0.69, "share_of_its_oxygens_on_Hf": 0.48}}, "Si_O_Si_bridges": 43, "oxygens_on_one_Si": 10, "O_O_bonds": 0}, "structure_from_the_learned_potentials": {"cell_angstrom": [10.5, 10.5, 29.0], "elements": "Si O Si O O O O O O Si O O Si O O O Si O O O Si O O O Si O O O O O Si O Si Si Si Si Si Si O O O O O Si Si O O O Si O O Si O Si Si O O Si O Si O O O O Si O O O O O Si O O Hf O O O O O O O O Hf Hf O Hf O O Hf O O O O O O O O O Hf Hf Hf Hf Hf Hf Hf O Hf O O O O O Hf Hf Hf Hf O O O Hf O O O Hf O O O Hf O O O O O Hf Hf O O O O Hf O Hf O O Rb O Rb Rb Rb Rb Rb Rb Rb O O O", "tags": "001010011000010001111111000001010000111000110110110101100110010001101110211221221112112121212112221212111221111211212211222211222212122112121221111111111111", "positions_angstrom": [[4.132, 8.754, 5.761], [2.688, 8.373, 5.059], [0.301, 9.733, 12.388], [7.721, 10.191, 6.122], [8.23, 0.021, 10.631], [3.812, 10.216, 6.369], [1.936, 1.716, 5.879], [2.265, 2.956, 10.143], [2.723, 0.268, 10.44], [5.612, 3.394, 6.473], [0.353, 2.418, 7.969], [10.269, 0.332, 6.475], [8.254, 7.881, 8.296], [9.426, 2.519, 10.15], [8.756, 3.938, 7.731], [3.432, 5.638, 8.179], [9.342, 2.672, 8.563], [8.135, 2.077, 12.306], [5.097, 7.467, 13.573], [6.803, 3.502, 10.455], [5.536, 8.851, 12.978], [4.34, 4.449, 10.173], [8.309, 4.772, 12.258], [1.921, 5.81, 9.956], [0.407, 1.832, 6.431], [3.043, 1.366, 8.149], [9.001, 9.326, 8.279], [4.945, 4.82, 6.049], [0.233, 7.231, 5.38], [9.537, 8.733, 12.009], [9.237, 6.753, 5.819], [3.142, 8.11, 9.761], [8.638, 3.799, 6.104], [2.546, 6.866, 8.804], [3.883, 5.871, 6.624], [1.753, 7.31, 5.906], [2.993, 9.249, 10.955], [7.319, 3.554, 12.081], [4.7, 1.906, 10.068], [9.83, 2.774, 5.604], [2.514, 5.866, 5.729], [5.71, 3.415, 8.077], [6.049, 3.553, 13.031], [0.056, 10.425, 15.448], [7.04, 8.724, 5.903], [2.614, 4.594, 12.236], [0.599, 9.952, 13.955], [8.46, 1.379, 8.085], [5.417, 3.325, 9.682], [1.62, 8.961, 11.801], [4.424, 7.41, 6.649], [8.181, 8.97, 11.11], [5.634, 8.903, 5.099], [2.745, 4.474, 10.682], [9.04, 1.338, 11.211], [9.16, 6.843, 7.442], [8.917, 5.226, 5.391], [3.122, 1.652, 9.709], [8.063, 7.779, 9.918], [3.354, 1.25, 6.58], [6.888, 8.104, 7.425], [8.37, 8.365, 16.124], [7.098, 3.296, 5.808], [4.581, 2.198, 6.069], [8.854, 0.055, 7.235], [0.418, 9.046, 16.33], [10.251, 6.574, 15.314], [1.863, 7.658, 7.526], [10.439, 0.691, 11.768], [6.872, 8.696, 11.996], [9.837, 7.708, 16.32], [8.114, 7.74, 5.156], [9.003, 1.463, 23.887], [7.11, 10.013, 15.843], [7.824, 6.661, 18.26], [6.194, 1.46, 23.937], [9.004, 4.965, 23.884], [7.774, 8.414, 20.268], [1.264, 3.212, 22.125], [3.759, 8.461, 23.888], [5.295, 6.37, 18.627], [10.387, 5.118, 19.734], [1.161, 8.612, 18.634], [10.298, 10.21, 23.513], [6.517, 1.274, 16.573], [6.763, 1.678, 18.478], [3.754, 1.468, 23.883], [7.846, 5.001, 20.301], [7.631, 1.462, 22.414], [4.985, 8.596, 19.754], [3.795, 6.711, 21.928], [5.782, 8.865, 16.819], [9.01, 8.464, 23.887], [2.901, 2.789, 17.957], [10.214, 7.304, 17.892], [3.751, 4.965, 23.888], [6.193, 4.961, 23.938], [3.789, 3.219, 21.928], [6.704, 4.941, 18.093], [5.048, 6.712, 23.514], [6.505, 8.192, 18.502], [2.383, 4.963, 22.412], [9.279, 3.458, 19.832], [9.202, 6.674, 19.779], [3.679, 6.808, 19.681], [6.514, 3.212, 22.124], [10.301, 6.712, 23.509], [10.318, 8.391, 20.148], [0.191, 2.594, 18.803], [8.119, 1.471, 20.202], [0.99, 1.091, 16.079], [9.04, 3.211, 21.93], [3.786, 3.072, 19.683], [1.483, 1.381, 18.024], [7.631, 4.962, 22.413], [3.788, 10.206, 19.844], [9.043, 10.21, 21.93], [0.944, 4.963, 23.935], [5.575, 3.444, 18.916], [9.002, 10.059, 19.83], [0.944, 1.461, 23.941], [6.2, 8.464, 23.939], [6.517, 10.211, 22.121], [5.044, 3.212, 23.511], [6.433, 4.821, 16.273], [2.639, 10.106, 18.178], [6.519, 6.713, 22.127], [5.051, 10.21, 23.512], [1.267, 10.212, 22.125], [3.794, 10.209, 21.931], [7.577, 10.135, 18.351], [9.044, 6.714, 21.927], [5.124, 1.11, 19.53], [2.386, 8.463, 22.414], [2.38, 1.463, 22.414], [2.562, 1.427, 20.26], [3.024, 4.92, 20.155], [1.27, 6.714, 22.119], [2.513, 7.16, 18.134], [10.294, 3.211, 23.514], [9.006, 0.32, 15.368], [7.636, 8.462, 22.415], [0.951, 8.461, 23.937], [2.482, 8.508, 20.315], [7.551, 6.357, 14.366], [8.065, 3.286, 18.19], [3.348, 8.618, 15.637], [8.25, 3.035, 15.146], [1.14, 4.912, 17.234], [4.284, 4.989, 14.49], [0.225, 5.973, 12.534], [4.181, 1.695, 13.062], [5.971, 6.262, 11.126], [4.305, 9.362, 11.928], [0.081, 10.433, 18.687], [5.978, 9.955, 14.101]]}, "structure_after_r2SCAN": {"cell_angstrom": [10.5, 10.5, 29.0], "elements": "Si O Si O O O O O O Si O O Si O O O Si O O O Si O O O Si O O O O O Si O Si Si Si Si Si Si O O O O O Si Si O O O Si O O Si O Si Si O O Si O Si O O O O Si O O O O O Si O O Hf O O O O O O O O Hf Hf O Hf O O Hf O O O O O O O O O Hf Hf Hf Hf Hf Hf Hf O Hf O O O O O Hf Hf Hf Hf O O O Hf O O O Hf O O O Hf O O O O O Hf Hf O O O O Hf O Hf O O Rb O Rb Rb Rb Rb Rb Rb Rb O O O", "tags": "001010011000010001111111000001010000111000110110110101100110010001101110211221221112112121212112221212111221111211212211222211222212122112121221111111111111", "positions_angstrom": [[4.132, 8.754, 5.761], [2.688, 8.373, 5.059], [0.138, 9.661, 12.371], [7.721, 10.191, 6.122], [8.121, 0.022, 10.606], [3.812, 10.216, 6.369], [1.936, 1.716, 5.879], [2.176, 2.944, 10.091], [2.556, 0.255, 10.389], [5.612, 3.394, 6.473], [0.353, 2.418, 7.969], [10.269, 0.332, 6.475], [8.254, 7.881, 8.296], [9.397, 2.495, 10.148], [8.756, 3.938, 7.731], [3.432, 5.638, 8.179], [9.342, 2.672, 8.563], [8.068, 2.068, 12.296], [4.872, 7.327, 13.338], [6.731, 3.422, 10.434], [5.328, 8.757, 12.884], [4.262, 4.4, 10.164], [8.202, 4.774, 12.149], [1.873, 5.798, 9.904], [0.407, 1.832, 6.431], [3.043, 1.366, 8.149], [9.001, 9.326, 8.279], [4.945, 4.82, 6.049], [0.233, 7.231, 5.38], [9.373, 8.689, 11.981], [9.237, 6.753, 5.819], [3.084, 8.114, 9.759], [8.638, 3.799, 6.104], [2.546, 6.866, 8.804], [3.883, 5.871, 6.624], [1.753, 7.31, 5.906], [2.846, 9.255, 10.932], [7.242, 3.529, 12.048], [4.617, 1.865, 10.079], [9.83, 2.774, 5.604], [2.514, 5.866, 5.729], [5.71, 3.415, 8.077], [5.982, 3.542, 13.012], [-0.364, 10.154, 15.413], [7.04, 8.724, 5.903], [2.456, 4.555, 12.187], [0.34, 9.778, 13.959], [8.46, 1.379, 8.085], [5.34, 3.275, 9.675], [1.474, 8.934, 11.768], [4.424, 7.41, 6.649], [8.033, 8.971, 11.087], [5.634, 8.903, 5.099], [2.655, 4.45, 10.645], [8.96, 1.318, 11.199], [9.16, 6.843, 7.442], [8.917, 5.226, 5.391], [3.039, 1.635, 9.711], [8.004, 7.779, 9.896], [3.354, 1.25, 6.58], [6.888, 8.104, 7.425], [7.918, 8.047, 16.03], [7.098, 3.296, 5.808], [4.581, 2.198, 6.069], [8.854, 0.055, 7.235], [-0.045, 8.747, 16.263], [9.827, 6.28, 15.234], [1.863, 7.658, 7.526], [10.333, 0.64, 11.774], [6.686, 8.699, 11.907], [9.383, 7.407, 16.236], [8.114, 7.74, 5.156], [8.402, 1.134, 23.813], [6.708, 9.724, 15.862], [7.268, 6.351, 18.167], [5.593, 1.132, 23.863], [8.402, 4.637, 23.811], [7.182, 8.097, 20.185], [0.663, 2.883, 22.052], [3.158, 8.133, 23.814], [4.731, 6.05, 18.548], [9.794, 4.803, 19.66], [0.608, 8.296, 18.568], [9.697, 9.881, 23.44], [6.033, 1.004, 16.51], [6.195, 1.382, 18.419], [3.153, 1.139, 23.809], [7.252, 4.69, 20.225], [7.03, 1.134, 22.34], [4.402, 8.275, 19.662], [3.194, 6.382, 21.854], [5.298, 8.535, 16.713], [8.408, 8.135, 23.814], [2.342, 2.492, 17.906], [9.682, 6.989, 17.814], [3.15, 4.637, 23.815], [5.592, 4.632, 23.864], [3.188, 2.89, 21.854], [6.147, 4.626, 18.023], [4.447, 6.384, 23.44], [5.928, 7.853, 18.426], [1.781, 4.635, 22.338], [8.692, 3.146, 19.775], [8.625, 6.362, 19.702], [3.112, 6.484, 19.6], [5.913, 2.884, 22.051], [9.7, 6.384, 23.436], [9.734, 8.07, 20.078], [-0.396, 2.269, 18.775], [7.525, 1.144, 20.127], [0.489, 0.84, 16.096], [8.439, 2.882, 21.857], [3.23, 2.752, 19.62], [0.938, 1.076, 18.043], [7.03, 4.634, 22.34], [3.221, 9.879, 19.78], [8.442, 9.882, 21.856], [0.343, 4.634, 23.861], [5.006, 3.123, 18.829], [8.43, 9.735, 19.756], [0.342, 1.133, 23.867], [5.599, 8.135, 23.866], [5.916, 9.883, 22.048], [4.442, 2.884, 23.438], [5.918, 4.499, 16.202], [2.088, 9.786, 18.116], [5.918, 6.385, 22.053], [4.45, 9.882, 23.438], [0.666, 9.884, 22.052], [3.192, 9.88, 21.857], [7.05, 9.809, 18.239], [8.442, 6.385, 21.854], [4.542, 0.786, 19.439], [1.785, 8.135, 22.34], [1.779, 1.134, 22.341], [1.974, 1.101, 20.178], [2.462, 4.598, 20.071], [0.669, 6.386, 22.046], [1.972, 6.851, 18.051], [9.693, 2.882, 23.44], [8.583, 0.007, 15.28], [7.034, 8.134, 22.341], [0.349, 8.132, 23.863], [1.899, 8.181, 20.245], [7.142, 6.032, 14.329], [7.504, 2.979, 18.129], [2.889, 8.388, 15.511], [7.893, 2.76, 15.202], [0.614, 4.592, 17.166], [3.962, 4.942, 14.378], [0.055, 5.912, 12.503], [4.195, 1.626, 13.206], [5.96, 6.218, 10.984], [4.138, 9.41, 11.895], [-0.479, 10.112, 18.639], [5.694, 9.788, 14.081]]}, "run_times": ["melt and quench of 2 cells with the learned potential PET-MAD, 64 runs (156 atoms): 2,021 to 5,232 s each on 4 vCPUs (AMD EPYC, Intel Xeon).", "r²SCAN relaxation, 121 runs (156 atoms): 140 to 1,164 s each on 16 vCPUs (AMD EPYC, Intel Xeon).", "HSE06 single point, 4 runs (156 atoms): 389 to 1,005 s each on 16 vCPUs (AMD EPYC, Intel Xeon)."]}